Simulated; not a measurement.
{"formula": "BaBiPuO6", "space_group": "P-31c", "property": "magnetic ground state among collinear orders", "method": {"name": "r²SCAN+U (U = 1 eV on Pu)", "program": "dft", "known_error": "Our tests don't give its error for the magnetic order of a compound of Np or Pu, and it can choose the wrong order, or give one to a crystal that really has none."}, "notes": ["The moments are spins alone, and a site's is that within a sphere whose radius is about 0.4 of its atom's shortest bond.", "The values with spin–orbit coupling rest on a further run, with no atom moved and the spins started along c. All the others leave it out. A small change in an actinide's spin doesn't show that the coupling matters little.", "The moments on plutonium are the spins alone, without the orbital moment, which opposes the spin and is usually as large or larger. The real moments on plutonium, and their order, may be quite different, or they may vanish.", "With spin–orbit coupling a gap in r²SCAN+U is usually too narrow, so it needn't be nearer the real one than the gap without."], "caution": "Some of these results are doubtful; see the notes after them.", "structure": {"cell": {"a": 5.9, "c": 10.84}, "sites": [["Ba", "2b", 0, 0, 0], ["Bi", "2c", "1/3", "2/3", 0.25], ["Pu", "2d", "2/3", "1/3", 0.25], ["O", "12i", 0.0413, 0.3916, 0.6473]], "relaxed_in": "r²SCAN+U (U = 1 eV on Pu)", "starting_structure": "a calculated one from the Alexandria database"}, "values": {"magnetic_order": "antiferromagnetic", "kind_of_order_is_decided_in_this_method": true, "net_moment_μB_per_formula_unit": 0.0, "site_moments_μB": {"Pu": [1.3, -1.3], "O": [0.08, -0.08]}, "with_spin_orbit": {"sizes_of_spin_moments_μB": {"Pu": 1.17}}, "without_it_on_the_same_k_points": {"sizes_of_spin_moments_μB": {"Pu": 1.3}}, "list_of_orders": [{"order": "the ground state's order (spins opposed in 2/3 of the Pu–Pu pairs at 5.90 Å and 1/3 at 6.40 Å)", "energy_meV_per_magnetic_atom": -0.8}, {"order": "spins opposed in 2/3 of the Pu–Pu pairs at 5.90 Å and half at 6.40 Å", "energy_meV_per_magnetic_atom": -0.7}, {"order": "spins opposed in 2/3 of the Pu–Pu pairs at 5.90 Å and 2/3 at 6.40 Å", "energy_meV_per_magnetic_atom": -0.5}, {"order": "spins opposed in none of the Pu–Pu pairs at 5.90 Å and all at 6.40 Å", "energy_meV_per_magnetic_atom": -0.1}, {"order": "parallel spins", "energy_meV_per_magnetic_atom": 0}]}, "ground_state": {"method": "r²SCAN+U", "program": "dft", "energy_above_hull_meV_per_atom": 116}, "notes_on_the_results": {"notes": ["By their coarse meshes of k-points, the list's energies can be several meV off.", "The lowest orders that were compared lie within 1 meV per magnetic atom of each other, so in this method the crystal would order only below about 10 K, if at all, unless other pairs of spins couple more strongly.", "Spins are opposed in 2/3 of the Pu–Pu pairs at 5.90 Å and in 1/3 at 6.40 Å. The spins form (100) layers 1.7 to 3.4 Å apart, two up and two down.", "This is the lowest state found from seven collinear starts. The list's distances and energies, per Pu, are from rougher runs with fewer k-points, on the structure relaxed from parallel spins. With the full k-points, and relaxed only where that promised a gain, this state lies 0.8 meV per Pu below parallel spins. Relaxing this order promised next to no gain, so its structure is the one to which the parallel start relaxed. The list leaves out further states, from 0.0 up.", "The electrons with a U may settle in several states, and this is the lowest that a search found in this cell.", "The ground state's band edges weren't searched for again with spin–orbit coupling, so its gap with that may be too wide."]}}